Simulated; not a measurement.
{"formula": "K2BiSbS4", "space_group": "P2/m", "property": "refractive index and optical absorption", "method": {"name": "r²SCAN+rVV10 by independent particles, moved to HSE06's gap, without excitons, local fields, phonons or spin–orbit coupling", "program": "dft", "known_error": "In our tests on 54 crystals with direct gaps over 1.2 eV, it missed the refractive index measured below the gap by 3% on average, while Abbe numbers were about a quarter too high, and absorption near the edge was often only half the measured."}, "notes": ["If p, d or f levels of Bi and Sb form a band edge, spin–orbit coupling mixes them, which can brighten a weak or forbidden transition, though not one that parity forbids, and can shrink the spread between polarisations.", "The onsets share the error of HSE06's gap. In our tests on 56 compounds of Tl, Pb or Bi, HSE06 without spin–orbit coupling missed the measured gap by 0.5 eV on average, and was usually too wide.", "Coordinates of k are in the reciprocal axes of the conventional cell.", "The remaining notes are on the crystal's structure and ground state.", "Without spin–orbit coupling, the gap in r²SCAN+rVV10 of a compound of Pb, Bi or Po can be far wider than the real one, as it is in PbTe and Bi₂Te₃.", "With spin–orbit coupling a gap in r²SCAN+rVV10 is usually too narrow, so it needn't be nearer the real one than the gap without."], "caution": "Some of these results are doubtful; see the notes after them.", "structure": {"cell": {"a": 7.036, "b": 4.063, "c": 7.709, "beta": 107.74}, "sites": [["K", "1a", 0, 0, 0], ["K", "1e", 0.5, 0.5, 0], ["Bi", "1f", 0, 0.5, 0.5], ["Sb", "1g", 0.5, 0, 0.5], ["S", "2m", 0.2429, 0, 0.7129], ["S", "2n", 0.2683, 0.5, 0.2897]], "relaxed_in": "r²SCAN+rVV10", "starting_structure": "a calculated one from the Alexandria database"}, "values": {"refractive_index_at_long_wavelengths": 2.82, "electronic_permittivity": 7.93, "refractive_index_at_589_nm": 3.21, "refractive_index_at_589_nm_by_polarisation": {"perpendicular to the ab plane": 2.96, "along a": 3.33, "along b": 3.34}, "birefringence_at_long_wavelengths": 0.282, "birefringence_at_589_nm": 0.375, "abbe_number": null, "onset_of_direct_absorption_at_1_per_μm_eV": 2.34, "onset_above_band_gap_eV": 0.71, "onset_of_direct_absorption_at_10_per_μm_eV": 2.95, "direct_absorption_at_589_nm_per_μm": 0.19, "efficiency_of_an_ideal_solar_cell_0.5_μm_thick_by_direct_absorption_percent": 11.7}, "ground_state": {"method": "r²SCAN+rVV10", "program": "dft", "energy_above_hull_meV_per_atom": 33, "magnetic_order": "none"}, "notes_on_the_results": {"notes": ["Every transition is moved up by 0.39 eV, which makes the least direct gap 2.07 eV, as in HSE06. The band gap in HSE06 is 1.63 eV, and without phonons nothing is absorbed between the two.", "The transition across r²SCAN+rVV10's least direct gap, at the zone-boundary point k = (0, 0, 0.5), is weak: its Kane energy 2|p|²/m is 0.33 eV, as a mean over polarisations. The first transition at that point whose mean Kane energy is 1 eV or more lies 0.84 eV higher.", "Some polarisation reaches 1 per μm at 2.14 eV, and at 2.43 eV all of them do, a spread of 0.29 eV. The first polarisation lies nearly perpendicular to the ab plane and the last nearly perpendicular to the bc plane, 82° apart.", "Up to 9 eV, the mean ε₂, smoothed by 0.1 eV, has peaks of 17 at 4.4 eV, 13 at 5.6 eV and 3.0 at 7.8 eV.", "Light of 589 nm lies above the direct gap, so the index there is the real part of a complex one, which we haven't tested and which can change fast with the wavelength. The mean index rises by 0.4214 from 656 to 486 nm, for an Abbe number of 5.3, which doesn't count, since the crystal absorbs at or near those wavelengths.", "Sunlight (AM1.5G) offers 24.5 mA/cm² above the band gap of 1.63 eV, of which a film 500 nm thick on a mirror, with no reflection at its front, absorbs 9.7 by direct transitions. With only the radiative loss of a perfect absorber with that gap, a film's efficiency would be 11.7%. With so indirect a gap a real film also absorbs with a phonon's help, as silicon does, and could be far more efficient.", "Spin–orbit coupling, which is left out, narrows the least direct gap by 0.31 eV, and may move the onsets by as much. The absorption at 589 nm could then be much stronger. A solar cell's efficiency could be far from this one."]}, "run_times": {"this_property": ["HSE06 single point with band energies (8 atoms, 72 k-points, bands at 7 k-points): 20 s on 16 vCPUs (Intel Xeon).", "r²SCAN+rVV10 single point with independent-particle optics (8 atoms, 80 k-points, 75 bands, k·p interpolation between the k-points): 41 s on 4 vCPUs (Intel Xeon).", "r²SCAN+rVV10 single point with independent-particle optics (8 atoms, 80 k-points, 1 k-point for the optics, 15 empty bands): 22 s on 4 vCPUs (Intel Xeon).", "Together these used 9.5 vCPU-minutes."]}}